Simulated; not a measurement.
{"material": "amorphous SiO₂/largely crystalline HfO₂ with an oxide layer of 50% Rb and 50% Ta", "family": "dipole layers between amorphous silica and largely crystalline hafnia", "design": {"dopant": "Rb", "codopant": "Ta", "share": 50}, "added_cations_1e14_per_cm2": {"Rb": 3.63, "Ta": 3.63}, "method": "Learned potentials made this structure. NEP89 quenched the two films, and PET-MAD relaxed them, and then, with every mass set to 25 u, melted the middle of the stack at 5000 K, held it at 3200 K for 4.5 ps, cooled it to 1400 K in 9 ps and then to 100 K, and relaxed it. r²SCAN at 500 eV (PAW, Γ point, dipole correction) then relaxed it for up to 12 steps, towards 0.12 eV/Å. Atoms tagged 0 stayed where the potentials put them, and those tagged 2 moved as one body. The undoped stacks' and crystalline oxides' values were calculated beforehand in the DFT code, with the same PAW files. A threshold shift is the vacuum step of a blank, which is the same stack with a layer of HfO₂, less this stack's.", "check_against_measurements": "This method missed its check: for six elements, differences between mean shifts were 0.32 V off, where 0.25 was allowed and predicting no change gives 0.44. That supports a large change's direction, and not its size. The other quantities are unchecked. No measured shift was compared for Rb.", "limits": "There is no silicon channel, gate metal or fixed charge, and the layer was put at the interface by hand. The potentials have no explicit long-range electrostatics. PET-MAD's energies favour large dipoles more than r²SCAN's do, so it probably exaggerates differences between layers. The slab's free faces can set its gap. The melt's height is fixed by an assumed volume for each oxide, which the added thickness mostly repeats.", "note": "This is one small glass. Its step scatters from glass to glass by 0.6 to 1.2 V, depending on the layer, so only the mean of many is a prediction. A state's shares are as the DFT code divides it among the atoms, and another division would give other shares.", "zero_of_the_shifts": "The blank only adds HfO₂ to HfO₂, which should shift nothing, yet its vacuum step lies 0.26 ± 0.05 V from that of the stack with no layer, for an unknown cause. So the zero of these shifts is unsure by about that much, and those from the blank were mostly more negative than the measured ones.", "threshold_shift_of_all_cells_V": {"mean": -1.18, "standard_error": 0.084, "cells": 128, "mean_from_the_stack_with_no_layer": -0.916}, "r2SCAN": {"vacuum_step_hafnia_less_silica_eV": -0.498, "slab_gap_eV": 4.166, "highest_filled_state_shares": {"O": 0.93, "Si": 0.06, "Hf": 0.0, "Rb": 0.01, "Ta": 0.0}, "lowest_empty_state_shares": {"O": 0.34, "Si": 0.01, "Hf": 0.04, "Rb": 0.01, "Ta": 0.6}, "threshold_shift_V": -0.93, "largest_force_left_eV_per_angstrom": 0.105, "dopants": {"Rb": {"effective_coordination_number": 5.6, "oxygen_bond_angstrom": 2.907, "share_of_its_oxygens_on_Si": 0.4, "share_of_its_oxygens_on_Hf": 0.4}, "Ta": {"effective_coordination_number": 5.08, "oxygen_bond_angstrom": 1.954, "share_of_its_oxygens_on_Si": 0.17, "share_of_its_oxygens_on_Hf": 0.61}}, "Si_O_Si_bridges": 46, "oxygens_on_one_Si": 4, "O_O_bonds": 0}, "structure_from_the_learned_potentials": {"cell_angstrom": [10.5, 10.5, 30.0], "elements": "O Si Si Si O O O Si O O O Si Si O Si O Si Si Si O Si O O Si O O O Si Si O O O O O Si O O Si O O Si O O O O Si O O Si O O O O Si O Si O O O Si Si O O Si O O O O O O O O O O O O O O O Hf O O O Hf O O O Hf O O Hf O Hf O O O O Hf O O O Hf O O Hf O O Hf Hf Hf O O O Hf O Hf O O O O O Hf Hf Hf Hf O O O Hf Hf O O Hf O O O Hf Hf Hf O Hf O O O O Rb O Rb O O O O O Ta Rb Ta O Ta Rb O O O Ta O", "tags": "00111100000110111001000110100110001110100111110011010100111110001101111012212111111212121221211121122221122121122121221212122111122212221121222111111111111111111111", "positions_angstrom": [[3.377, 3.662, 6.067], [4.443, 4.417, 7.051], [7.164, 6.546, 9.232], [4.546, 1.093, 14.146], [7.808, 6.787, 12.422], [1.601, 6.689, 12.363], [4.053, 10.207, 8.516], [3.452, 9.07, 7.513], [10.32, 10.194, 5.88], [0.429, 7.787, 7.164], [9.6, 4.135, 7.378], [3.643, 9.211, 12.197], [4.802, 0.186, 9.847], [0.727, 4.237, 5.423], [4.712, 4.009, 12.698], [4.096, 1.622, 10.043], [0.992, 7.974, 11.571], [1.226, 7.245, 8.512], [0.24, 4.218, 8.497], [3.513, 5.02, 13.049], [5.361, 7.169, 6.995], [0.87, 9.965, 8.335], [9.397, 2.346, 5.39], [8.439, 8.004, 11.517], [0.837, 1.28, 10.124], [4.699, 8.564, 6.609], [8.19, 1.584, 11.678], [9.644, 3.925, 5.792], [10.428, 0.563, 9.011], [1.997, 9.222, 11.974], [9.059, 0.035, 9.714], [4.219, 6.012, 6.928], [7.773, 5.666, 8.023], [6.551, 6.678, 6.003], [0.802, 2.758, 10.777], [4.533, 2.596, 13.481], [10.266, 3.681, 9.914], [0.819, 9.331, 6.835], [5.976, 0.849, 14.867], [2.749, 7.837, 8.35], [1.814, 3.294, 6.27], [8.253, 7.538, 9.95], [4.198, 10.455, 13.047], [4.757, 3.817, 11.105], [6.107, 4.819, 12.981], [2.952, 6.509, 13.273], [6.019, 4.172, 6.658], [0.948, 5.666, 8.608], [7.828, 0.297, 10.76], [6.419, 0.424, 9.935], [9.992, 1.498, 7.757], [9.964, 8.26, 12.048], [1.41, 1.772, 5.859], [3.785, 3.203, 9.984], [2.364, 9.515, 6.384], [7.235, 5.285, 6.513], [4.189, 8.556, 16.148], [2.278, 3.402, 10.603], [0.82, 7.769, 9.992], [8.974, 2.734, 12.613], [7.267, 5.301, 11.934], [4.112, 3.984, 8.576], [5.928, 7.349, 8.523], [10.37, 1.303, 6.176], [6.721, 5.531, 10.423], [0.111, 2.665, 12.224], [1.483, 3.366, 7.868], [7.712, 9.446, 11.694], [4.429, 9.439, 10.819], [8.437, 4.205, 12.07], [3.958, 7.734, 12.819], [8.346, 4.826, 5.397], [10.061, 9.294, 18.505], [3.347, 5.421, 22.793], [10.346, 0.17, 22.79], [8.502, 1.568, 20.818], [6.846, 7.948, 22.602], [5.136, 4.124, 20.64], [4.945, 0.552, 17.279], [3.318, 8.194, 20.462], [5.018, 6.811, 20.843], [1.549, 4.08, 20.755], [1.525, 1.59, 20.974], [10.347, 3.947, 24.178], [3.386, 9.697, 18.776], [8.595, 2.653, 24.55], [6.9, 4.468, 18.875], [1.596, 1.284, 23.072], [10.321, 1.507, 19.016], [5.096, 7.906, 24.558], [3.347, 3.945, 24.175], [3.331, 0.816, 15.2], [5.098, 1.282, 23.072], [1.743, 6.791, 20.971], [1.528, 9.358, 20.522], [6.739, 1.708, 18.812], [3.345, 2.694, 22.589], [8.547, 0.326, 19.066], [5.188, 1.611, 20.967], [1.6, 5.093, 24.609], [3.346, 0.167, 22.786], [8.596, 6.539, 23.09], [1.596, 2.653, 24.543], [6.806, 6.953, 18.957], [1.578, 5.531, 19.295], [8.597, 10.35, 24.606], [10.347, 5.423, 22.797], [6.815, 8.247, 20.469], [10.345, 9.202, 24.185], [1.608, 0.478, 19.262], [3.264, 7.025, 18.817], [5.096, 2.652, 24.544], [10.339, 2.698, 22.591], [8.578, 5.65, 19.181], [5.097, 5.092, 24.608], [10.271, 8.306, 20.561], [10.337, 7.95, 22.603], [8.594, 7.907, 24.564], [10.469, 6.899, 19.214], [6.845, 2.696, 22.59], [10.341, 4.37, 18.894], [8.596, 1.286, 23.075], [6.876, 3.039, 20.435], [5.099, 6.534, 23.086], [6.848, 3.945, 24.178], [8.607, 9.414, 20.645], [5.018, 9.344, 20.751], [8.599, 4.126, 20.717], [5.088, 0.365, 19.381], [3.346, 9.201, 24.181], [6.848, 5.421, 22.794], [1.598, 10.348, 24.603], [10.291, 2.98, 20.471], [5.095, 10.348, 24.604], [1.594, 7.906, 24.556], [8.598, 5.094, 24.61], [5.149, 5.582, 19.094], [3.355, 3.092, 20.522], [6.847, 9.2, 24.184], [3.315, 4.472, 18.958], [1.597, 6.536, 23.086], [6.847, 0.168, 22.79], [3.344, 7.946, 22.601], [8.553, 6.861, 20.909], [4.707, 5.957, 17.033], [6.942, 8.321, 16.338], [6.57, 3.204, 16.394], [7.934, 5.059, 15.166], [1.403, 6.153, 17.184], [1.862, 8.593, 16.854], [1.676, 0.627, 17.216], [3.325, 1.64, 19.178], [8.884, 2.542, 14.162], [3.175, 6.966, 16.664], [0.186, 2.951, 16.451], [10.469, 7.758, 17.216], [9.801, 8.373, 15.688], [3.214, 10.15, 16.756], [10.405, 0.057, 14.257], [8.297, 0.714, 16.981], [9.017, 6.44, 17.305], [6.779, 9.683, 18.958], [6.604, 1.474, 16.626], [2.688, 6.596, 14.849]]}, "structure_after_r2SCAN": {"cell_angstrom": [10.5, 10.5, 30.0], "elements": "O Si Si Si O O O Si O O O Si Si O Si O Si Si Si O Si O O Si O O O Si Si O O O O O Si O O Si O O Si O O O O Si O O Si O O O O Si O Si O O O Si Si O O Si O O O O O O O O O O O O O O O Hf O O O Hf O O O Hf O O Hf O Hf O O O O Hf O O O Hf O O Hf O O Hf Hf Hf O O O Hf O Hf O O O O O Hf Hf Hf Hf O O O Hf Hf O O Hf O O O Hf Hf Hf O Hf O O O O Rb O Rb O O O O O Ta Rb Ta O Ta Rb O O O Ta O", "tags": "00111100000110111001000110100110001110100111110011010100111110001101111012212111111212121221211121122221122121122121221212122111122212221121222111111111111111111111", "positions_angstrom": [[3.377, 3.662, 6.067], [4.443, 4.417, 7.051], [7.155, 6.545, 9.225], [3.979, 1.516, 14.246], [7.736, 6.844, 12.389], [1.578, 6.874, 12.378], [4.053, 10.207, 8.516], [3.452, 9.07, 7.513], [10.32, 10.194, 5.88], [0.429, 7.787, 7.164], [9.6, 4.135, 7.378], [3.444, 9.532, 12.286], [4.772, 0.284, 9.842], [0.727, 4.237, 5.423], [4.51, 4.343, 12.775], [4.176, 1.771, 10.059], [0.926, 8.089, 11.534], [1.226, 7.245, 8.512], [0.24, 4.218, 8.497], [3.54, 5.485, 13.368], [5.361, 7.169, 6.995], [0.87, 9.965, 8.335], [9.397, 2.346, 5.39], [8.378, 8.05, 11.48], [0.792, 1.275, 10.152], [4.699, 8.564, 6.609], [8.136, 1.642, 11.542], [9.644, 3.925, 5.792], [10.428, 0.563, 9.011], [1.842, 9.409, 11.888], [9.044, 0.014, 9.669], [4.219, 6.012, 6.928], [7.773, 5.666, 8.023], [6.551, 6.678, 6.003], [0.717, 2.761, 10.787], [4.123, 2.95, 13.483], [10.207, 3.668, 9.884], [0.819, 9.331, 6.835], [5.303, 1.33, 15.15], [2.749, 7.837, 8.35], [1.814, 3.294, 6.27], [8.239, 7.545, 9.925], [3.769, 10.832, 13.158], [4.464, 4.166, 11.171], [6.03, 4.915, 12.971], [2.789, 6.899, 13.478], [6.019, 4.172, 6.658], [0.948, 5.666, 8.608], [7.794, 0.321, 10.679], [6.398, 0.425, 9.836], [9.992, 1.498, 7.757], [9.892, 8.321, 12.009], [1.41, 1.772, 5.859], [3.721, 3.32, 10.024], [2.364, 9.515, 6.384], [7.235, 5.285, 6.513], [3.397, 9.354, 16.403], [2.184, 3.397, 10.584], [0.786, 7.788, 9.969], [8.848, 2.777, 12.552], [7.197, 5.345, 11.921], [4.112, 3.984, 8.576], [5.928, 7.349, 8.523], [10.37, 1.303, 6.176], [6.664, 5.552, 10.405], [0.005, 2.7, 12.221], [1.483, 3.366, 7.868], [7.645, 9.488, 11.633], [4.359, 9.704, 10.976], [8.368, 4.259, 12.005], [3.789, 8.137, 13.052], [8.346, 4.826, 5.397], [9.218, 10.183, 18.633], [2.454, 6.422, 22.952], [9.452, 1.17, 22.949], [7.615, 2.529, 20.976], [5.952, 8.949, 22.762], [4.258, 5.082, 20.82], [4.037, 1.524, 17.422], [2.437, 9.145, 20.606], [4.123, 7.788, 21.012], [0.652, 5.048, 20.934], [0.646, 2.558, 21.113], [9.453, 4.948, 24.338], [2.516, 10.611, 18.916], [7.701, 3.654, 24.709], [6.012, 5.385, 19.02], [0.703, 2.284, 23.232], [9.45, 2.41, 19.175], [4.202, 8.906, 24.717], [2.454, 4.946, 24.334], [2.626, 1.375, 15.153], [4.204, 2.283, 23.232], [0.838, 7.77, 21.118], [0.651, 10.325, 20.659], [5.883, 2.64, 18.928], [2.451, 3.695, 22.748], [7.69, 1.232, 19.268], [4.321, 2.576, 21.108], [0.707, 6.094, 24.768], [2.453, 1.168, 22.946], [7.703, 7.54, 23.249], [0.702, 3.654, 24.702], [5.923, 7.882, 19.146], [0.687, 6.452, 19.458], [7.703, 11.35, 24.766], [9.454, 6.424, 22.956], [5.924, 9.204, 20.634], [9.452, 10.203, 24.344], [0.758, 1.426, 19.394], [2.375, 7.957, 18.952], [4.203, 3.652, 24.704], [9.445, 3.699, 22.75], [7.688, 6.582, 19.348], [4.203, 6.093, 24.767], [9.419, 9.224, 20.704], [9.444, 8.95, 22.763], [7.7, 8.907, 24.724], [9.598, 7.81, 19.353], [5.952, 3.697, 22.749], [9.463, 5.282, 19.045], [7.702, 2.287, 23.234], [5.993, 3.985, 20.587], [4.205, 7.535, 23.245], [5.954, 4.946, 24.337], [7.754, 10.353, 20.802], [4.12, 10.314, 20.907], [7.714, 5.08, 20.876], [4.199, 1.318, 19.529], [2.453, 10.202, 24.341], [5.955, 6.422, 22.954], [0.704, 11.349, 24.762], [9.411, 3.922, 20.62], [4.202, 11.349, 24.763], [0.7, 8.907, 24.716], [7.705, 6.095, 24.77], [4.274, 6.514, 19.297], [2.464, 4.044, 20.688], [5.953, 10.201, 24.343], [2.426, 5.409, 19.147], [0.703, 7.536, 23.246], [5.954, 1.169, 22.949], [2.451, 8.947, 22.76], [7.684, 7.822, 21.063], [3.866, 6.77, 17.254], [6.138, 9.183, 16.488], [6.094, 3.916, 16.255], [7.437, 6.007, 15.248], [0.546, 7.071, 17.3], [1.019, 9.465, 16.856], [0.903, 1.537, 17.329], [2.452, 2.582, 19.346], [8.651, 2.537, 14.073], [2.371, 7.779, 16.805], [-0.94, 3.429, 16.49], [9.627, 8.644, 17.349], [8.958, 9.127, 15.774], [2.395, 10.999, 16.883], [10.315, 0.232, 14.125], [7.474, 1.474, 17.19], [8.136, 7.352, 17.48], [5.895, 10.624, 19.132], [5.838, 2.272, 16.813], [2.217, 7.166, 14.956]]}, "run_times": ["melt and quench of 2 cells with the learned potential PET-MAD, 64 runs (164 atoms): 2,657 to 6,683 s each on 4 vCPUs (AMD EPYC, Intel Xeon).", "r²SCAN relaxation, 128 runs (164 atoms): 102 to 1,099 s each on 16 vCPUs (AMD EPYC, Intel Xeon).", "HSE06 single point, 4 runs (164 atoms): 450 to 1,037 s each on 16 vCPUs (AMD EPYC, Intel Xeon)."]}